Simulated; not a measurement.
{"material": "amorphous Hf₇₇Si₉Zr₉Ta₅ oxide", "family": "amorphous high-κ oxides", "design": {"base": "Hf", "second": "Ta", "second_percent": 5, "third": "Si", "third_percent": 9, "fourth": "Zr", "fourth_percent": 9, "nitrogen": 0}, "nominal_atomic_percent": {"Hf": 25.45, "O": 66.94, "Si": 2.98, "Ta": 1.65, "Zr": 2.98}, "method": "One cell of this glass, which learned potentials quenched from the melt and DFT then relaxed. One cell's values scatter about the glass's. Springs kept the hot anions from pairing. So fast a quench leaves more disorder than a real glass has, and the composition may really crystallise or unmix. VASP then calculated the cells in r²SCAN+rVV10 at one k-point, without spin. A learned potential proposes how the ions follow a strain or a field, and directions in which it slides are pinned. That can leave one cell's modulus a fifth too high. The moduli are Voigt's averages, an upper bound. Neighbours are counted within 1.32 times the cation's usual distance to its three nearest anions, and their means are over the cations. The mean bond length averages each kind of bond's median. The formation energy is from the elements' crystals and molecules, with no correction. The electrons' responses are plain r²SCAN's. The spectrum is of independent electrons on a finer mesh, with the empty bands raised by HSE06's shift. Tauc's line is fitted where α is 30,000 to 200,000 per cm, and no gap is given where it ends well below the cells' lowest transitions. The index is at 633 nm, from ε∞ in a finite field, with that spectrum's dispersion.", "check_against_measurements": {"summary": "Against measurements on dense films and bulk glasses of oxides and oxynitrides, this method's mean error, and its root-mean-square error in a change, were: density 1% low and 5% (45 cases); Young's modulus 18% low and 21% (29 cases); index 1% high and 3% (34 cases); dielectric constant κ 3% low and 37% (76 cases); Tauc gap 13% low and 23% (31 cases, and 1 with no value). Over amorphous materials of all sorts, they were 1% high and 2% for 50 bond lengths, and 1% high and 13% for 53 coordination numbers. No formation energy or thermal conductivity was compared.", "properties": {"density": {"bar": "met", "least_change_taken_as_resolved": "12%"}, "Young's modulus": {"bar": "missed, with an error in a change of 21% (23% among films), against a bar of 11% and 64% for predicting no change", "least_change_taken_as_resolved": "26%"}, "refractive index": {"bar": "missed, with an error in a change of 4.1% among films, against a bar of 3.5% and 19% for predicting no change", "least_change_taken_as_resolved": "7%"}, "dielectric constant κ": {"bar": "missed, with an error in a change of 37% (45% among films), against a bar of 15% and 90% for predicting no change", "least_change_taken_as_resolved": "57%"}, "Tauc gap": {"bar": "missed, with an error in a change of 23%, against a bar of 9% and 39% for predicting no change", "least_change_taken_as_resolved": "26%"}, "mean bond length": {"bar": "missed, with an error in a change of 2.7% among films, against a bar of 2% and 22% for predicting no change", "least_change_taken_as_resolved": "4%"}, "mean coordination number": {"bar": "missed, with an error in a change of 13% (15% among films), against a bar of 10% and 69% for predicting no change", "least_change_taken_as_resolved": "17%"}}}, "atoms_in_the_cell": {"Hf": 26, "O": 66, "Si": 3, "Zr": 4}, "density_g_per_cm3": 8.505, "youngs_modulus_gpa": 142.444, "mean_coordination": 6.242, "mean_bond_length_angstrom": 2.086, "formation_energy_ev_per_atom": -3.649, "bulk_modulus_gpa": 132.225, "shear_modulus_gpa": 53.938, "failures": [], "structure_from_the_learned_potential": {"cubic_cell_side_angstrom": 10.654, "positions_angstrom": {"Hf": [[7.992, 0.996, 5.355], [9.033, 9.041, 0.911], [4.788, 2.186, 5.402], [5.558, 9.177, 1.118], [4.317, 5.8, 9.718], [1.068, 4.208, 4.593], [7.055, 6.4, 1.973], [9.269, 4.588, 7.311], [4.188, 5.866, 4.843], [3.524, 0.869, 2.702], [9.733, 3.89, 1.364], [2.918, 2.982, 8.516], [3.308, 9.367, 5.563], [0.567, 1.572, 6.598], [7.031, 4.324, 4.406], [10.602, 6.625, 10.162], [5.908, 10.056, 7.584], [7.283, 1.442, 2.18], [7.026, 3.94, 10.186], [1.166, 1.066, 10.411], [1.559, 9.161, 1.939], [8.543, 8.544, 8.001], [1.909, 6.4, 7.532], [0.303, 9.194, 5.603], [6.911, 8.607, 4.666], [4.925, 1.524, 10.508]], "O": [[3.876, 9.749, 7.604], [5.432, 5.338, 3.208], [9.345, 8.226, 4.717], [8.14, 6.436, 7.266], [1.641, 10.583, 6.464], [3.488, 2.319, 1.168], [5.813, 6.561, 5.984], [1.777, 7.961, 6.264], [9.122, 7.904, 9.772], [3.797, 7.028, 8.139], [0.356, 2.733, 0.388], [7.723, 6.415, 4.24], [0.133, 3.361, 3.012], [1.039, 2.074, 8.528], [2.553, 4.904, 3.18], [7.144, 7.943, 0.655], [6.408, 8.063, 8.057], [6.098, 5.438, 8.589], [9.988, 0.188, 10.189], [10.429, 5.801, 4.287], [3.64, 9.576, 2.026], [7.272, 10.403, 3.885], [6.617, 1.955, 9.451], [2.02, 9.815, 10.581], [9.22, 1.436, 7.232], [5.867, 5.372, 0.586], [7.758, 9.687, 6.316], [4.119, 2.747, 3.533], [0.611, 5.433, 1.137], [8.511, 3.54, 8.754], [8.873, 1.721, 3.367], [1.629, 9.668, 4.011], [2.596, 4.913, 8.825], [10.199, 10.02, 2.316], [2.501, 5.259, 5.828], [1.355, 2.136, 4.752], [5.104, 10.158, 9.907], [5.389, 9.253, 5.74], [7.68, 10.231, 8.783], [8.385, 2.494, 0.593], [3.924, 0.453, 4.64], [8.734, 5.246, 0.118], [6.059, 2.909, 1.212], [1.624, 0.782, 1.923], [0.256, 3.748, 6.432], [6.637, 2.284, 4.156], [3.331, 2.466, 6.732], [10.641, 5.863, 8.187], [4.636, 3.574, 9.702], [1.624, 7.459, 9.319], [3.207, 5.339, 0.823], [0.229, 8.137, 0.778], [3.748, 7.686, 4.572], [5.315, 4.129, 5.543], [7.545, 10.438, 1.086], [3.167, 1.292, 9.544], [6.086, 8.056, 2.881], [8.289, 3.79, 5.775], [8.993, 7.261, 2.309], [2.1, 7.298, 2.34], [6.221, 1.173, 6.541], [10.27, 9.046, 7.427], [10.041, 0.395, 5.152], [4.403, 7.728, 10.623], [7.987, 4.484, 2.573], [5.357, 0.598, 1.763]], "Si": [[2.037, 5.803, 1.878], [6.478, 6.544, 7.45], [9.286, 6.844, 3.873]], "Zr": [[3.272, 8.846, 9.341], [8.604, 1.339, 9.201], [4.404, 3.975, 1.885], [0.129, 1.161, 3.33]]}}, "structure_relaxed_by_dft": {"cubic_cell_side_angstrom": 10.627, "positions_angstrom": {"Hf": [[7.975, 1.024, 5.359], [9.014, 9.045, 0.873], [4.761, 2.185, 5.397], [5.553, 9.149, 1.124], [4.302, 5.795, 9.692], [1.081, 4.185, 4.584], [7.068, 6.363, 1.935], [9.247, 4.568, 7.281], [4.184, 5.846, 4.812], [3.511, 0.871, 2.701], [9.685, 3.881, 1.367], [2.89, 2.981, 8.51], [3.316, 9.347, 5.556], [0.583, 1.569, 6.583], [7.006, 4.312, 4.402], [10.587, 6.624, 10.122], [5.909, 10.044, 7.579], [7.249, 1.442, 2.196], [6.99, 3.934, 10.143], [1.177, 1.046, 10.392], [1.551, 9.128, 1.939], [8.535, 8.522, 7.953], [1.906, 6.384, 7.493], [0.306, 9.178, 5.573], [6.903, 8.593, 4.645], [4.919, 1.515, 10.471]], "O": [[3.872, 9.738, 7.582], [5.437, 5.315, 3.195], [9.293, 8.213, 4.725], [8.127, 6.411, 7.226], [1.652, 10.557, 6.441], [3.465, 2.313, 1.154], [5.806, 6.545, 5.95], [1.776, 7.945, 6.234], [9.103, 7.883, 9.725], [3.794, 7.016, 8.107], [0.33, 2.691, 0.409], [7.705, 6.377, 4.224], [0.121, 3.371, 3.009], [1.018, 2.062, 8.526], [2.548, 4.876, 3.161], [7.142, 7.923, 0.638], [6.398, 8.044, 8.032], [6.083, 5.421, 8.562], [9.959, 0.15, 10.198], [10.41, 5.794, 4.325], [3.631, 9.548, 2.024], [7.247, 10.399, 3.877], [6.6, 1.942, 9.404], [2.012, 9.776, 10.564], [9.198, 1.438, 7.227], [5.83, 5.353, 0.58], [7.743, 9.682, 6.305], [4.097, 2.748, 3.529], [0.602, 5.406, 1.116], [8.513, 3.55, 8.755], [8.842, 1.738, 3.369], [1.632, 9.658, 4.001], [2.58, 4.91, 8.804], [10.167, 9.987, 2.326], [2.503, 5.247, 5.813], [1.37, 2.126, 4.723], [5.103, 10.13, 9.872], [5.389, 9.237, 5.734], [7.679, 10.195, 8.774], [8.357, 2.474, 0.594], [3.934, 0.452, 4.632], [8.639, 5.251, 0.16], [6.035, 2.898, 1.195], [1.62, 0.775, 1.91], [0.266, 3.729, 6.419], [6.594, 2.28, 4.145], [3.278, 2.469, 6.715], [10.615, 5.855, 8.145], [4.617, 3.557, 9.663], [1.632, 7.435, 9.298], [3.194, 5.329, 0.811], [0.227, 8.115, 0.772], [3.743, 7.665, 4.558], [5.293, 4.123, 5.547], [7.51, 10.417, 1.086], [3.159, 1.272, 9.517], [6.086, 8.037, 2.862], [8.259, 3.716, 5.769], [8.993, 7.232, 2.308], [2.077, 7.266, 2.351], [6.194, 1.188, 6.531], [10.272, 9.048, 7.409], [10.02, 0.41, 5.145], [4.396, 7.709, 10.597], [7.961, 4.44, 2.568], [5.332, 0.598, 1.756]], "Si": [[2.022, 5.778, 1.865], [6.462, 6.529, 7.422], [9.264, 6.826, 3.876]], "Zr": [[3.271, 8.832, 9.311], [8.593, 1.339, 9.202], [4.388, 3.964, 1.873], [0.122, 1.167, 3.311]]}}, "run_times": ["melt and quench on the learned potential PET-MAD-S 1.6 (with VASP's single points, to correct its pressure), 6 runs (99 to 103 atoms): 5,738 to 6,474 s each on 4 vCPUs (AMD EPYC).", "r²SCAN+rVV10 relaxation in VASP, 6 runs (99 to 103 atoms): 291 to 998 s each on 16 vCPUs (AMD EPYC, Intel Xeon).", "r²SCAN response to a field in VASP, 4 runs (100 to 103 atoms): 879 to 1,998 s each on 16 vCPUs (AMD EPYC, Intel Xeon).", "r²SCAN+rVV10 force constants in VASP, 4 runs (100 to 103 atoms): 489 to 805 s each on 16 vCPUs (AMD EPYC, Intel Xeon).", "r²SCAN+rVV10 elastic constants in VASP, 6 runs (99 to 103 atoms): 813 to 1,565 s each on 16 vCPUs (AMD EPYC, Intel Xeon).", "HSE06 levels in VASP, 4 runs (100 to 103 atoms): 143 to 274 s each on 16 vCPUs (AMD EPYC).", "r²SCAN optical spectrum in VASP, 4 runs (100 to 103 atoms): 564 to 586 s each on 16 vCPUs (AMD EPYC, Intel Xeon)."]}